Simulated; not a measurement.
{"formula": "CaLa2ZrO6", "space_group": "R-3", "property": "surface energy and band edges", "of": {"face": "(1 0 -1 4)", "termination": "2 O, with LaO at 0.99 Å beneath it as cut"}, "method": {"name": "r²SCAN on a slab, with HSE06 for the band edges that are marked so", "program": "dft", "known_error": "In our tests on ten faces, ionisation energies were on average 0.4 eV off in HSE06 and 0.8 in r²SCAN, and up to 1.1 and 1.7 too low (MgO), and seven faces' affinities 0.3 and 0.4 eV off on average, and up to 0.9 and 1.2; the surface energy is untested."}, "notes": ["The band edges are the crystal's own, and leave out the face's states in the gap.", "The cut breaks 7.9 La–O (2.71 Å), 4.0 Ca–O (2.32 Å) and 4.0 Zr–O (2.10 Å) bonds per nm², besides 7.9 La–O (3.35 Å) contacts, for the two new faces together.", "The slab is bare and stoichiometric. A learned potential (PET-OMat) chose its cut and starting positions, from which r²SCAN relaxed it, with its middle held. A reconstruction may have been missed.", "The remaining notes are on the crystal's structure and ground state.", "The gap in r²SCAN is typically 20 to 30% too narrow, by our tests."], "caution": "Some of these results are doubtful; see the notes after them.", "structure": {"cell": {"a": 5.985, "c": 14.381}, "sites": [["Ca", "3a", 0, 0, 0], ["La", "6c", 0, 0, 0.2661], ["Zr", "3b", 0, 0, 0.5], ["O", "18f", 0.04, 0.2999, 0.5868]], "relaxed_in": "r²SCAN", "starting_structure": "a calculated one from the Alexandria database", "slab": {"atoms": 60, "thickness_A": 17.7, "surface_cell": {"a": 5.99, "b": 8.41, "gamma": 90.0}}}, "values": {"surface_energy_J_per_m2": 0.97, "ionisation_energy_eV": 5.74, "electron_affinity_eV": 0.94, "ionisation_energy_hse06_eV": 6.4, "electron_affinity_hse06_eV": 0.49, "gap_at_face_eV": 4.29, "empty_surface_states_below_conduction_bottom_eV": 0.51, "tensile_surface_stress_averaged_over_directions_N_per_m": 1.2, "outer_atoms_move_out_from_slab_middle_A": {"O": -0.35}}, "ground_state": {"method": "r²SCAN", "program": "dft", "energy_above_hull_meV_per_atom": 39, "magnetic_order": "none"}, "notes_on_the_results": {"notes": ["The lowest of the face's empty states lies only 1.45 eV under the vacuum level, and so may reach well outside the face.", "The surface stress isn't converged with thickness: a thinner slab gives 0.6 N/m."]}, "run_times": {"this_property": ["The learned potential PET-OMat, first guess at the structure, which DFT may not use (10 atoms): 10 s on 4 vCPUs (AMD EPYC).", "The learned potential PET-OMat, screening and relaxations of candidate slabs, 3 runs (at most 128 atoms): from 97 s (1 face) to 14 min (14 faces) on 16 vCPUs (AMD EPYC), summing to 18 min.", "r²SCAN relaxation in a fixed cell, 6 runs (6 k-points, cell with vacuum): from 14 s (40 atoms, 7 steps) to 2.2 min (100 atoms, 7 steps) on 16 vCPUs, summing to 5.6 min.", "r²SCAN single point, 7 runs (cell with vacuum): from 14 s (40 atoms, 6 k-points) to 79 s (100 atoms, 8 k-points) on 16 vCPUs, summing to 4.2 min.", "r²SCAN single point, 3 runs: from 10 s (10 atoms, 108 k-points) to 37 s (20 atoms, 48 k-points) on 4 vCPUs (Intel Xeon), summing to 68 s.", "r²SCAN single point with band energies, 3 runs (cell with vacuum): from 2.7 min (60 atoms, 12 k-points, bands at 29 k-points) to 3.3 min (100 atoms, 8 k-points, bands at 22 k-points) on 16 vCPUs (Intel Xeon), summing to 8.7 min.", "r²SCAN single point with band energies, 2 runs (10 atoms, bands at 1 k-point): 7 s (4×4×4 k-mesh) and 8 s (50 k-points) on 4 vCPUs (Intel Xeon).", "HSE06 single point with band energies (10 atoms, 50 k-points, bands at 5 k-points): 14 s on 16 vCPUs (AMD EPYC).", "HSE06 single point (40 atoms, 6 k-points, cell with vacuum): 82 s on 16 vCPUs (Intel Xeon).", "Together these used 10 vCPU-hours.", "These runs were for 3 cuts of its faces together."]}}